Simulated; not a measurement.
{"material": "amorphous In₄₆Sn₂₇Ga₁₄Zn₁₃ oxide", "family": "amorphous oxide semiconductors", "design": {"base": "In", "second": "Sn", "second_percent": 27, "third": "Zn", "third_percent": 13, "fourth": "Ga", "fourth_percent": 14}, "nominal_atomic_percent": {"Ga": 5.45, "In": 17.9, "O": 61.09, "Sn": 10.51, "Zn": 5.06}, "method": "One cell of this glass, which learned potentials quenched from the melt and DFT then relaxed. One cell's values scatter about the glass's. Springs kept the hot anions from pairing. So fast a quench leaves more disorder than a real glass has, and the composition may really crystallise or unmix. VASP then calculated the cells in r²SCAN+rVV10 at one k-point, without spin. A cell counts as relaxed if no force is over 0.15 eV/Å. A learned potential proposes how the ions follow a strain or a field, and directions in which it slides are pinned. That can leave one cell's modulus a fifth too high. The moduli are Voigt's averages, an upper bound. Neighbours are counted within 1.32 times the cation's usual distance to its three nearest anions, and their means are over the cations. The mean bond length averages each kind of bond's median. The formation energy is from the elements' crystals and molecules, whose runs had their own cutoff and k-meshes, with no correction. The electrons' responses are plain r²SCAN's. The spectrum is of independent electrons on a finer mesh, with the empty bands raised by HSE06's shift. Tauc's line is fitted where α is 30,000 to 200,000 per cm, and no gap is given where it ends well below the cells' lowest transitions. The index is at 633 nm, from ε∞ in a finite field, with that spectrum's dispersion.", "check_against_measurements": {"summary": "Against measurements on dense films and bulk glasses of oxides and oxynitrides, this method's mean error, and its root-mean-square error in a change, were: density 1% low and 5% (45 cases); Young's modulus 18% low and 21% (29 cases); index 1% high and 3% (34 cases); dielectric constant κ 3% low and 37% (76 cases); Tauc gap 13% low and 23% (31 cases, and 1 with no value). Over amorphous materials of all sorts, they were 1% high and 2% for 50 bond lengths, and 1% high and 13% for 53 coordination numbers. No formation energy or thermal conductivity was compared.", "properties": {"density": {"bar": "met", "least_change_taken_as_resolved": "12%"}, "Young's modulus": {"bar": "missed, with an error in a change of 21% (23% among films), against a bar of 11% and 64% for predicting no change", "least_change_taken_as_resolved": "26%"}, "refractive index": {"bar": "missed, with an error in a change of 4.1% among films, against a bar of 3.5% and 19% for predicting no change", "least_change_taken_as_resolved": "7%"}, "dielectric constant κ": {"bar": "missed, with an error in a change of 37% (45% among films), against a bar of 15% and 90% for predicting no change", "least_change_taken_as_resolved": "57%"}, "mean bond length": {"bar": "missed, with an error in a change of 2.7% among films, against a bar of 2% and 22% for predicting no change", "least_change_taken_as_resolved": "4%"}, "mean coordination number": {"bar": "missed, with an error in a change of 13% (15% among films), against a bar of 10% and 69% for predicting no change", "least_change_taken_as_resolved": "17%"}}}, "atoms_in_the_cell": {"Ga": 5, "In": 17, "O": 60, "Sn": 11, "Zn": 5}, "density_g_per_cm3": 6.636, "youngs_modulus_gpa": 124.439, "mean_coordination": 5.526, "mean_bond_length_angstrom": 2.086, "formation_energy_ev_per_atom": -1.798, "bulk_modulus_gpa": 127.02, "shear_modulus_gpa": 46.546, "failures": [], "structure_from_the_learned_potential": {"cubic_cell_side_angstrom": 10.719, "positions_angstrom": {"Ga": [[8.265, 4.573, 7.717], [10.649, 0.133, 0.98], [8.07, 9.182, 0.782], [10.484, 0.477, 7.986], [4.21, 4.614, 8.004]], "In": [[2.382, 9.784, 9.075], [9.168, 8.014, 7.974], [0.03, 2.979, 1.88], [2.745, 2.245, 10.444], [2.566, 8.676, 3.141], [5.934, 9.616, 3.588], [5.357, 3.324, 5.246], [9.045, 8.086, 3.672], [5.343, 4.391, 0.012], [5.802, 6.511, 2.708], [1.006, 5.5, 8.39], [5.736, 2.186, 2.287], [3.114, 6.057, 5.281], [10.682, 5.002, 5.472], [3.245, 4.174, 2.717], [1.958, 2.658, 7.0], [2.676, 0.841, 3.946]], "O": [[2.608, 8.855, 7.17], [10.103, 6.117, 1.116], [4.788, 10.636, 7.813], [9.691, 0.978, 6.381], [1.373, 2.072, 5.018], [1.713, 7.36, 1.754], [1.013, 10.166, 4.678], [0.106, 9.371, 7.913], [4.338, 5.685, 1.43], [1.796, 3.62, 9.185], [9.552, 1.649, 8.985], [6.796, 3.196, 3.798], [0.168, 6.803, 6.891], [4.025, 10.09, 4.664], [9.468, 8.708, 5.598], [6.795, 5.863, 10.236], [2.901, 10.431, 2.131], [1.536, 4.303, 1.576], [8.753, 0.27, 0.59], [5.804, 0.172, 1.979], [6.476, 0.872, 9.536], [4.072, 2.97, 1.158], [2.715, 5.121, 7.064], [7.869, 6.462, 7.521], [7.278, 3.262, 8.591], [1.38, 6.942, 9.78], [8.598, 4.434, 5.884], [4.233, 5.776, 9.443], [0.758, 1.743, 0.264], [1.573, 0.909, 8.124], [4.581, 5.086, 4.078], [1.696, 4.938, 4.207], [6.511, 9.279, 5.531], [0.275, 3.861, 7.122], [3.621, 0.39, 10.226], [0.319, 1.003, 2.619], [4.073, 2.67, 6.764], [7.37, 8.416, 2.463], [6.575, 1.546, 6.268], [6.77, 2.975, 0.7], [3.727, 8.445, 10.286], [9.286, 3.398, 0.406], [5.618, 4.919, 6.768], [1.808, 7.597, 4.697], [6.32, 8.998, 10.666], [9.802, 6.067, 3.843], [9.76, 3.228, 3.724], [9.536, 5.022, 9.088], [8.063, 9.835, 7.839], [9.024, 8.058, 10.169], [7.534, 5.339, 2.084], [4.532, 3.132, 9.173], [9.911, 8.985, 1.871], [8.478, 0.223, 4.135], [0.855, 9.676, 10.599], [4.112, 2.359, 3.739], [7.114, 6.441, 4.464], [5.606, 8.035, 7.789], [4.635, 7.473, 5.408], [4.628, 8.328, 2.46]], "Sn": [[0.805, 8.676, 6.087], [8.002, 1.933, 10.211], [7.909, 10.707, 6.045], [4.485, 9.834, 0.818], [10.32, 1.105, 4.477], [8.204, 4.631, 3.879], [8.545, 5.334, 0.231], [6.334, 6.776, 6.303], [5.592, 1.823, 8.014], [4.462, 9.243, 6.451], [0.164, 7.841, 0.4]], "Zn": [[0.735, 5.841, 2.621], [10.67, 3.113, 9.54], [6.392, 9.758, 8.827], [3.019, 6.666, 0.207], [5.501, 7.309, 9.65]]}}, "structure_relaxed_by_dft": {"cubic_cell_side_angstrom": 10.698, "positions_angstrom": {"Ga": [[8.244, 4.556, 7.693], [10.628, 0.142, 0.986], [8.045, 9.164, 0.791], [10.47, 0.474, 7.989], [4.207, 4.593, 7.979]], "In": [[2.377, 9.737, 9.061], [9.167, 7.976, 7.984], [0.047, 2.997, 1.859], [2.738, 2.233, 10.402], [2.579, 8.661, 3.131], [5.939, 9.605, 3.587], [5.356, 3.323, 5.232], [9.039, 8.075, 3.67], [5.326, 4.382, 0.01], [5.793, 6.507, 2.701], [1.009, 5.506, 8.372], [5.712, 2.173, 2.278], [3.1, 6.046, 5.263], [10.658, 4.982, 5.46], [3.238, 4.166, 2.707], [1.954, 2.662, 6.997], [2.659, 0.845, 3.949]], "O": [[2.602, 8.83, 7.146], [10.089, 6.109, 1.119], [4.769, 10.607, 7.803], [9.679, 0.969, 6.372], [1.368, 2.085, 5.026], [1.712, 7.348, 1.754], [1.0, 10.158, 4.682], [0.12, 9.343, 7.912], [4.329, 5.678, 1.431], [1.799, 3.635, 9.166], [9.525, 1.648, 8.977], [6.791, 3.184, 3.78], [0.17, 6.79, 6.862], [4.035, 10.091, 4.661], [9.432, 8.705, 5.597], [6.773, 5.857, 10.202], [2.901, 10.426, 2.125], [1.549, 4.322, 1.542], [8.726, 0.274, 0.602], [5.814, 0.165, 1.969], [6.464, 0.857, 9.528], [4.057, 2.959, 1.153], [2.701, 5.106, 7.039], [7.87, 6.451, 7.481], [7.255, 3.248, 8.577], [1.371, 6.961, 9.745], [8.578, 4.393, 5.861], [4.199, 5.756, 9.422], [0.754, 1.749, 0.254], [1.585, 0.913, 8.125], [4.575, 5.076, 4.072], [1.69, 4.909, 4.195], [6.516, 9.218, 5.529], [0.253, 3.851, 7.124], [3.618, 0.384, 10.198], [0.336, 1.02, 2.623], [4.072, 2.672, 6.746], [7.358, 8.385, 2.465], [6.576, 1.509, 6.26], [6.752, 2.974, 0.705], [3.707, 8.417, 10.276], [9.261, 3.408, 0.404], [5.62, 4.922, 6.752], [1.795, 7.585, 4.676], [6.3, 8.971, 10.651], [9.782, 6.065, 3.842], [9.748, 3.231, 3.708], [9.519, 5.042, 9.064], [8.064, 9.793, 7.843], [8.997, 8.022, 10.168], [7.519, 5.344, 2.07], [4.52, 3.106, 9.157], [9.904, 8.978, 1.881], [8.456, 0.222, 4.118], [0.852, 9.662, 10.576], [4.105, 2.352, 3.741], [7.101, 6.419, 4.452], [5.584, 8.011, 7.777], [4.617, 7.459, 5.386], [4.624, 8.318, 2.462]], "Sn": [[0.798, 8.663, 6.071], [7.98, 1.929, 10.205], [7.917, 10.649, 6.039], [4.48, 9.817, 0.812], [10.288, 1.141, 4.467], [8.184, 4.629, 3.863], [8.529, 5.345, 0.221], [6.328, 6.783, 6.281], [5.585, 1.802, 8.0], [4.45, 9.222, 6.435], [0.168, 7.833, 0.411]], "Zn": [[0.737, 5.835, 2.626], [10.64, 3.128, 9.507], [6.388, 9.719, 8.811], [2.997, 6.633, 0.214], [5.463, 7.294, 9.639]]}}, "run_times": ["melt and quench on the learned potential PET-MAD-S 1.6 (with VASP's single points, to correct its pressure), 6 runs (98 to 103 atoms): 3,019 to 6,862 s each on 16 vCPUs (AMD EPYC).", "r²SCAN+rVV10 relaxation in VASP, 6 runs (98 to 103 atoms): 1,094 to 8,105 s each on 16 vCPUs (AMD EPYC, Intel Xeon).", "r²SCAN response to a field in VASP, 4 runs (98 to 103 atoms): 2,336 to 3,766 s each on 16 vCPUs (AMD EPYC, Intel Xeon).", "r²SCAN+rVV10 force constants in VASP, 4 runs (98 to 103 atoms): 1,787 to 1,991 s each on 16 vCPUs (AMD EPYC).", "r²SCAN+rVV10 elastic constants in VASP, 6 runs (98 to 103 atoms): 2,557 to 5,155 s each on 16 vCPUs (AMD EPYC, Intel Xeon).", "HSE06 levels in VASP, 4 runs (98 to 103 atoms): 326 to 393 s each on 16 vCPUs (AMD EPYC).", "r²SCAN optical spectrum in VASP, 4 runs (98 to 103 atoms): 1,139 to 3,028 s each on 16 vCPUs (AMD EPYC, Intel Xeon)."]}